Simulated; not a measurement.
{"formula": "La5Cu2Zn5", "space_group": "C2/m", "property": "electric field gradients and quadrupole couplings", "method": {"name": "r²SCAN", "program": "dft", "known_error": "In our tests on 74 crystals, 83 quadrupole couplings of various elements lay typically 10% from the measured ones, and within 25% four times in five, though small ones can be far off."}, "notes": ["The gradients are for atoms at rest. Vzz is the tensor's principal value of largest size. A coupling is the size of eQVzz/h, for the isotope's tabulated quadrupole moment Q (Stone, IAEA, INDC(NDS)-0833, 2021). A site's number counts its element's sites in the structure's order."], "structure": {"cell": {"a": 16.043, "b": 4.373, "c": 11.712, "beta": 133.99}, "sites": [["La", "2a", 0, 0, 0], ["La", "4i", 0.1029, 0, 0.4065], ["La", "4i", 0.1903, 0, 0.8053], ["Cu", "4i", 0.3483, 0, 0.7354], ["Zn", "2d", 0, 0.5, 0.5], ["Zn", "4i", 0.2602, 0, 0.3325], ["Zn", "4i", 0.4415, 0, 0.1494]], "relaxed_in": "r²SCAN", "starting_structure": "a calculated one from the Alexandria database"}, "values": {"sites": {"La1": {"Vzz_1e21_V_per_m2": 4.11, "asymmetry": 0.39, "isotope": "139La", "quadrupole_coupling_size_MHz": 20.5, "highest_NQR_line_MHz": 4.32}, "La2": {"Vzz_1e21_V_per_m2": 10.3, "asymmetry": 0.44, "isotope": "139La", "quadrupole_coupling_size_MHz": 51.3, "highest_NQR_line_MHz": 10.8}, "La3": {"Vzz_1e21_V_per_m2": 9.99, "asymmetry": 0.14, "isotope": "139La", "quadrupole_coupling_size_MHz": 49.8, "highest_NQR_line_MHz": 10.6}, "Cu": {"Vzz_1e21_V_per_m2": 6.14, "asymmetry": 0.13, "Vzz_axis": "at 87° to its shortest bond (to Zn)", "isotope": "63Cu", "quadrupole_coupling_size_MHz": 32.7, "highest_NQR_line_MHz": 16.4}, "Zn1": {"Vzz_1e21_V_per_m2": -3.63, "asymmetry": 0.5, "isotope": "67Zn", "quadrupole_coupling_size_MHz": 10.7, "highest_NQR_line_MHz": 3.07}, "Zn2": {"Vzz_1e21_V_per_m2": 7.43, "asymmetry": 0.47, "isotope": "67Zn", "quadrupole_coupling_size_MHz": 21.9, "highest_NQR_line_MHz": 6.32}, "Zn3": {"Vzz_1e21_V_per_m2": -4.68, "asymmetry": 0.7, "isotope": "67Zn", "quadrupole_coupling_size_MHz": 13.8, "highest_NQR_line_MHz": 3.83}}}, "ground_state": {"method": "r²SCAN", "program": "dft", "energy_above_hull_meV_per_atom": 68, "magnetic_order": "none"}, "notes_on_the_results": {"notes": ["By Löwdin's projections, Cu's d orbitals hold 9.71 electrons, and dxy + dx²−y² − (dxz + dyz)/2 − dz² is 0.00, with z along the axis of Vzz. These counts move charge from anions to cations, so they compare only between sites with like neighbours, and to about 0.03 electron. A positive imbalance makes Vzz more positive, but uneven p orbitals, which aren't counted, often outweigh it.", "At La1, La2, La3, Zn1, Zn2 and Zn3, a coarser mesh of k-points may change the gradient by up to a quarter, or by 0.04 × 10²¹ V/m² where it is small."]}, "run_times": {"this_property": ["r²SCAN single point with electric field gradients, 2 runs (12 atoms): 20 s (324 k-points) and 38 s (648 k-points) on 16 vCPUs (AMD EPYC).", "r²SCAN single point (12 atoms, 324 k-points): 26 s on 16 vCPUs (AMD EPYC).", "Together these used 22 vCPU-minutes."]}}